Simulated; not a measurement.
{"formula": "Ta5Nb2Fe", "space_group": "Pbam", "property": "a calculation that gave no result", "of": {"calculation": "magnetocrystalline anisotropy", "settings": {"functional": "r2SCAN", "self-consistent": false}}, "method": {"name": "magnetocrystalline anisotropy, for the crystal as relaxed in r²SCAN", "program": "dft"}, "notes": ["The remaining notes are on the crystal's structure and ground state.", "r²SCAN puts the magnetic metals Cr, Fe and Co too low in energy beside many of their compounds, so one that has been made can seem unstable, most of all where that element is among its competing phases.", "r²SCAN can give a metal moments that are too large, or that the real one lacks, and can choose the wrong order."], "structure": {"cell": {"a": 6.482, "b": 13.039, "c": 3.255}, "sites": [["Ta", "2a", 0, 0, 0], ["Ta", "4g", 0.0106, 0.2478, 0], ["Ta", "4h", 0.233, 0.6194, 0.5], ["Nb", "4h", 0.2501, 0.3777, 0.5], ["Fe", "2c", 0, 0.5, 0]], "relaxed_in": "r²SCAN", "starting_structure": "a calculated one from the Alexandria database"}, "ground_state": {"method": "r²SCAN", "program": "dft", "energy_above_hull_meV_per_atom": 57, "magnetic_order": "ferrimagnetic", "kind_of_order_is_decided_in_this_method": false}, "notes_on_the_results": {"notes": ["The anisotropy is not settled, since the spins' response to spin–orbit coupling comes out unstable. An unstable response may be the method's fault, or the calculated collinear order may be no minimum."]}, "run_times": {"this_calculation": ["r²SCAN single point with force-theorem magnetic anisotropy, stopped by an error, 3 runs (16 atoms, 144 k-points, spin-polarised): 2.1 to 3.5 min each on 16 vCPUs (Intel Xeon), summing to 7.8 min."]}}